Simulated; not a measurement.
{"material": "amorphous Si₀.₈Hf₀.₂O₁.₇₁N₀.₁₉ on 4H-SiC", "family": "amorphous insulators on GaN and silicon carbide", "design": {"channel": "4H-SiC", "host": "Si", "guest": "Hf", "share": 0.2, "nitrogen": 0.1}, "what": "one periodic stack of amorphous Si₀.₈Hf₀.₂O₁.₇₁N₀.₁₉ and 4H-SiC(0001), with two interfaces", "formula": "Hf7C120H24N8O70Si148", "method": "Quenched from the melt with the learned potential PET-MAD, and partly relaxed in r²SCAN with the channel's inner planes held. The barriers use this stack's line-up, HSE06 edges for the channel, and dielectric-dependent PBE0 edges for the vibrating glass. The channel is two mirrored halves, whose backs are capped with hydrogen and face each other across a gap.", "check_against_measurements": {"summary": "Barriers for holes were compared with 18 photoemission values from three groups, mostly of simple oxides on GaN. A change of insulator within one group's values was 0.63 eV off, against 1.03 eV for predicting no change, but among the metal oxides alone it was hardly better than predicting no change. Barriers for electrons failed the same check (1.6 eV off, no better than no change), and oxynitrides, the interface's own dipole and the other properties are unchecked.", "properties": {"barrier for holes": {"bar": "missed, with an error in a change of 0.63 eV, where 0.5 was allowed and predicting no change gives 1.03", "least_change_taken_as_resolved": "0.65 eV"}}, "failed": {"barrier for electrons": "an error in a change of 1.63 eV, against a bar of 0.50 and 1.60 for predicting no change"}}, "known_limit": "Against 12 measured cases on GaN and SiC, ten of this method's conduction edges were within about 0.8 eV, as often high as low. MgO's was about 3 eV too low, and that of an oxide of Al and Ti 1.5 eV too high. So a change in the barrier for electrons between insulators was no better than predicting none.", "caveats": ["By our own rule, a cell is partly crystallised if its cations' strongest Bragg peak is over half a perfect crystal's. Glassy ones have 0.15 to 0.4 of it, and some lie between.", "The hybrid's gaps of these glasses can miss those of real films by about 2 eV either way. Silica's is 9.9 eV against a measured 8.9 (Afanas'ev and Stesmans, 2000), and MgO's barriers on GaN are 2.3 eV for holes and 0.1 for electrons, against a measured 1.2 and 2.8 (Supardan and colleagues, 2019)."], "against_photoemission": "This very pair wasn't compared. In the check's SiO₂ on 4H-SiC, the insulator's conduction edge over the channel's valence edge is 0.13 eV above one group's measured value, and the barrier for holes is 0.88 eV above one group's measured value. Nitrogen moves the valence edge, and this design may miss by another amount.", "quench_ps": 13.8, "partly_crystallised": false, "strongest_bragg_peak_of_the_cations": 0.246, "barriers_ev": {"electrons": 1.84, "holes": 2.581}, "r2scan_gap_at_one_k_point_ev": 1.689, "largest_force_left_ev_angstrom": 0.143, "structure_from_learned_potential": {"lattice_angstrom": [[9.228, 5.328, 0.0], [-9.228, 5.328, 0.0], [0.0, 0.0, 44.425]], "sites_fractional": [["Si", 0.0007, 0.4981, 0.6168], ["Si", 0.1716, 0.8331, 0.6182], ["Si", 0.9991, 0.9976, 0.6187], ["Si", 0.1669, 0.334, 0.6152], ["Si", 0.3375, 0.6648, 0.6188], ["Si", 0.3346, 0.1721, 0.6162], ["Si", 0.4997, 0.4985, 0.6159], ["Si", 0.6705, 0.8358, 0.6208], ["Si", 0.4964, 0.9983, 0.6195], ["Si", 0.6688, 0.3398, 0.6163], ["Si", 0.8403, 0.6653, 0.6153], ["Si", 0.839, 0.1734, 0.6182], ["C", 0.17, 0.6666, 0.6041], ["C", 0.3343, 0.0019, 0.6038], ["C", 0.1648, 0.1648, 0.603], ["C", 0.3349, 0.5006, 0.6021], ["C", 0.5028, 0.8347, 0.6048], ["C", 0.5013, 0.3346, 0.6016], ["C", 0.6701, 0.6687, 0.604], ["C", 0.8339, 0.0011, 0.6044], ["C", 0.6654, 0.1668, 0.6053], ["C", 0.8366, 0.499, 0.6013], ["C", 0.0061, 0.8356, 0.6031], ["C", 0.0011, 0.3349, 0.6014], ["Si", 0.1673, 0.6666, 0.5608], ["Si", 0.3334, 1.0, 0.5607], ["Si", 0.1656, 0.1657, 0.5603], ["Si", 0.3335, 0.5005, 0.56], ["Si", 0.501, 0.8338, 0.5614], ["Si", 0.5002, 0.3336, 0.5597], ["Si", 0.6672, 0.6678, 0.5608], ["Si", 0.833, 0.9998, 0.5613], ["Si", 0.6661, 0.1661, 0.5613], ["Si", 0.834, 0.4996, 0.5596], ["Si", 0.0016, 0.8342, 0.5605], ["Si", 0.9998, 0.3335, 0.5598], ["C", 0.1667, 0.5, 0.5461], ["C", 0.3333, 0.8333, 0.5461], ["C", 0.1667, 1.0, 0.5461], ["C", 0.3333, 0.3333, 0.5461], ["C", 0.5, 0.6667, 0.5461], ["C", 0.5, 0.1667, 0.5461], ["C", 0.6667, 0.5, 0.5461], ["C", 0.8333, 0.8333, 0.5461], ["C", 0.6667, 1.0, 0.5461], ["C", 0.8333, 0.3333, 0.5461], ["C", 0.0, 0.6667, 0.5461], ["C", 0.0, 0.1667, 0.5461], ["Si", 0.1667, 0.5, 0.5035], ["Si", 0.3333, 0.8333, 0.5035], ["Si", 0.1667, 1.0, 0.5035], ["Si", 0.3333, 0.3333, 0.5035], ["Si", 0.5, 0.6667, 0.5035], ["Si", 0.5, 0.1667, 0.5035], ["Si", 0.6667, 0.5, 0.5035], ["Si", 0.8333, 0.8333, 0.5035], ["Si", 0.6667, 1.0, 0.5035], ["Si", 0.8333, 0.3333, 0.5035], ["Si", 0.0, 0.6667, 0.5035], ["Si", 0.0, 0.1667, 0.5035], ["C", 0.1667, 0.6667, 0.4893], ["C", 0.3333, 0.0, 0.4893], ["C", 0.1667, 0.1667, 0.4893], ["C", 0.3333, 0.5, 0.4893], ["C", 0.5, 0.8333, 0.4893], ["C", 0.5, 0.3333, 0.4893], ["C", 0.6667, 0.6667, 0.4893], ["C", 0.8333, 0.0, 0.4893], ["C", 0.6667, 0.1667, 0.4893], ["C", 0.8333, 0.5, 0.4893], ["C", 0.0, 0.8333, 0.4893], ["C", 0.0, 0.3333, 0.4893], ["Si", 0.1667, 0.6667, 0.4468], ["Si", 0.3333, 0.0, 0.4468], ["Si", 0.1667, 0.1667, 0.4468], ["Si", 0.3333, 0.5, 0.4468], ["Si", 0.5, 0.8333, 0.4468], ["Si", 0.5, 0.3333, 0.4468], ["Si", 0.6667, 0.6667, 0.4468], ["Si", 0.8333, 0.0, 0.4468], ["Si", 0.6667, 0.1667, 0.4468], ["Si", 0.8333, 0.5, 0.4468], ["Si", 0.0, 0.8333, 0.4468], ["Si", 0.0, 0.3333, 0.4468], ["C", 1.0, 0.5, 0.4328], ["C", 0.1667, 0.8333, 0.4328], ["C", 0.0, 0.0, 0.4328], ["C", 0.1667, 0.3333, 0.4328], ["C", 0.3333, 0.6667, 0.4328], ["C", 0.3333, 0.1667, 0.4328], ["C", 0.5, 0.5, 0.4328], ["C", 0.6667, 0.8333, 0.4328], ["C", 0.5, 1.0, 0.4328], ["C", 0.6667, 0.3333, 0.4328], ["C", 0.8333, 0.6667, 0.4328], ["C", 0.8333, 0.1667, 0.4328], ["Si", 1.0, 0.5, 0.3902], ["Si", 0.1667, 0.8333, 0.3902], ["Si", 0.0, 0.0, 0.3902], ["Si", 0.1667, 0.3333, 0.3902], ["Si", 0.3333, 0.6667, 0.3902], ["Si", 0.3333, 0.1667, 0.3902], ["Si", 0.5, 0.5, 0.3902], ["Si", 0.6667, 0.8333, 0.3902], ["Si", 0.5, 1.0, 0.3902], ["Si", 0.6667, 0.3333, 0.3902], ["Si", 0.8333, 0.6667, 0.3902], ["Si", 0.8333, 0.1667, 0.3902], ["C", 0.1667, 0.6667, 0.376], ["C", 0.3333, 0.0, 0.376], ["C", 0.1667, 0.1667, 0.376], ["C", 0.3333, 0.5, 0.376], ["C", 0.5, 0.8333, 0.376], ["C", 0.5, 0.3333, 0.376], ["C", 0.6667, 0.6667, 0.376], ["C", 0.8333, 0.0, 0.376], ["C", 0.6667, 0.1667, 0.376], ["C", 0.8333, 0.5, 0.376], ["C", 0.0, 0.8333, 0.376], ["C", 0.0, 0.3333, 0.376], ["H", 0.1667, 0.6667, 0.3519], ["H", 0.3333, 0.0, 0.3519], ["H", 0.1667, 0.1667, 0.3519], ["H", 0.3333, 0.5, 0.3519], ["H", 0.5, 0.8333, 0.3519], ["H", 0.5, 0.3333, 0.3519], ["H", 0.6667, 0.6667, 0.3519], ["H", 0.8333, 0.0, 0.3519], ["H", 0.6667, 0.1667, 0.3519], ["H", 0.8333, 0.5, 0.3519], ["H", 0.0, 0.8333, 0.3519], ["H", 0.0, 0.3333, 0.3519], ["Si", 0.0032, 0.5059, 0.0003], ["Si", 0.1669, 0.8371, 0.001], ["Si", 0.9949, 0.0013, 0.9987], ["Si", 0.1669, 0.3374, 0.999], ["Si", 0.3314, 0.6731, 0.0007], ["Si", 0.3396, 0.176, 0.9991], ["Si", 0.5008, 0.5042, 0.0021], ["Si", 0.6618, 0.8348, 0.0026], ["Si", 0.498, 0.0007, 0.9997], ["Si", 0.6667, 0.3387, 0.001], ["Si", 0.8338, 0.674, 0.9987], ["Si", 0.8374, 0.1678, 0.0014], ["C", 0.1667, 0.6708, 0.0154], ["C", 0.3335, 0.0059, 0.0132], ["C", 0.1666, 0.1695, 0.0119], ["C", 0.3322, 0.5049, 0.0132], ["C", 0.496, 0.8353, 0.0155], ["C", 0.5009, 0.3376, 0.0159], ["C", 0.6679, 0.6699, 0.0146], ["C", 0.8316, 0.0001, 0.0155], ["C", 0.6676, 0.1696, 0.0129], ["C", 0.8357, 0.5062, 0.0129], ["C", 0.0001, 0.8377, 0.0135], ["C", 0.0023, 0.3388, 0.014], ["Si", 0.1668, 0.6673, 0.0573], ["Si", 0.3334, 0.0014, 0.0564], ["Si", 0.1666, 0.167, 0.0558], ["Si", 0.3327, 0.5008, 0.0566], ["Si", 0.4988, 0.8336, 0.0574], ["Si", 0.4999, 0.3336, 0.0574], ["Si", 0.6675, 0.6671, 0.057], ["Si", 0.8333, 0.9999, 0.0573], ["Si", 0.6665, 0.1668, 0.0563], ["Si", 0.8339, 0.5015, 0.0563], ["Si", 0.9997, 0.8342, 0.0564], ["Si", 0.0008, 0.3345, 0.0567], ["C", 0.1667, 0.5, 0.0707], ["C", 0.3333, 0.8333, 0.0707], ["C", 0.1667, 1.0, 0.0707], ["C", 0.3333, 0.3333, 0.0707], ["C", 0.5, 0.6667, 0.0707], ["C", 0.5, 0.1667, 0.0707], ["C", 0.6667, 0.5, 0.0707], ["C", 0.8333, 0.8333, 0.0707], ["C", 0.6667, 1.0, 0.0707], ["C", 0.8333, 0.3333, 0.0707], ["C", 0.0, 0.6667, 0.0707], ["C", 0.0, 0.1667, 0.0707], ["Si", 0.1667, 0.5, 0.1134], ["Si", 0.3333, 0.8333, 0.1134], ["Si", 0.1667, 1.0, 0.1134], ["Si", 0.3333, 0.3333, 0.1134], ["Si", 0.5, 0.6667, 0.1134], ["Si", 0.5, 0.1667, 0.1134], ["Si", 0.6667, 0.5, 0.1134], ["Si", 0.8333, 0.8333, 0.1134], ["Si", 0.6667, 1.0, 0.1134], ["Si", 0.8333, 0.3333, 0.1134], ["Si", 0.0, 0.6667, 0.1134], ["Si", 0.0, 0.1667, 0.1134], ["C", 0.1667, 0.6667, 0.1276], ["C", 0.3333, 0.0, 0.1276], ["C", 0.1667, 0.1667, 0.1276], ["C", 0.3333, 0.5, 0.1276], ["C", 0.5, 0.8333, 0.1276], ["C", 0.5, 0.3333, 0.1276], ["C", 0.6667, 0.6667, 0.1276], ["C", 0.8333, 0.0, 0.1276], ["C", 0.6667, 0.1667, 0.1276], ["C", 0.8333, 0.5, 0.1276], ["C", 0.0, 0.8333, 0.1276], ["C", 0.0, 0.3333, 0.1276], ["Si", 0.1667, 0.6667, 0.17], ["Si", 0.3333, 0.0, 0.17], ["Si", 0.1667, 0.1667, 0.17], ["Si", 0.3333, 0.5, 0.17], ["Si", 0.5, 0.8333, 0.17], ["Si", 0.5, 0.3333, 0.17], ["Si", 0.6667, 0.6667, 0.17], ["Si", 0.8333, 0.0, 0.17], ["Si", 0.6667, 0.1667, 0.17], ["Si", 0.8333, 0.5, 0.17], ["Si", 0.0, 0.8333, 0.17], ["Si", 0.0, 0.3333, 0.17], ["C", 1.0, 0.5, 0.1841], ["C", 0.1667, 0.8333, 0.1841], ["C", 0.0, 0.0, 0.1841], ["C", 0.1667, 0.3333, 0.1841], ["C", 0.3333, 0.6667, 0.1841], ["C", 0.3333, 0.1667, 0.1841], ["C", 0.5, 0.5, 0.1841], ["C", 0.6667, 0.8333, 0.1841], ["C", 0.5, 1.0, 0.1841], ["C", 0.6667, 0.3333, 0.1841], ["C", 0.8333, 0.6667, 0.1841], ["C", 0.8333, 0.1667, 0.1841], ["Si", 1.0, 0.5, 0.2267], ["Si", 0.1667, 0.8333, 0.2267], ["Si", 0.0, 0.0, 0.2267], ["Si", 0.1667, 0.3333, 0.2267], ["Si", 0.3333, 0.6667, 0.2267], ["Si", 0.3333, 0.1667, 0.2267], ["Si", 0.5, 0.5, 0.2267], ["Si", 0.6667, 0.8333, 0.2267], ["Si", 0.5, 1.0, 0.2267], ["Si", 0.6667, 0.3333, 0.2267], ["Si", 0.8333, 0.6667, 0.2267], ["Si", 0.8333, 0.1667, 0.2267], ["C", 0.1667, 0.6667, 0.2409], ["C", 0.3333, 0.0, 0.2409], ["C", 0.1667, 0.1667, 0.2409], ["C", 0.3333, 0.5, 0.2409], ["C", 0.5, 0.8333, 0.2409], ["C", 0.5, 0.3333, 0.2409], ["C", 0.6667, 0.6667, 0.2409], ["C", 0.8333, 0.0, 0.2409], ["C", 0.6667, 0.1667, 0.2409], ["C", 0.8333, 0.5, 0.2409], ["C", 0.0, 0.8333, 0.2409], ["C", 0.0, 0.3333, 0.2409], ["H", 0.1667, 0.6667, 0.265], ["H", 0.3333, 0.0, 0.265], ["H", 0.1667, 0.1667, 0.265], ["H", 0.3333, 0.5, 0.265], ["H", 0.5, 0.8333, 0.265], ["H", 0.5, 0.3333, 0.265], ["H", 0.6667, 0.6667, 0.265], ["H", 0.8333, 0.0, 0.265], ["H", 0.6667, 0.1667, 0.265], ["H", 0.8333, 0.5, 0.265], ["H", 0.0, 0.8333, 0.265], ["H", 0.0, 0.3333, 0.265], ["O", 0.3538, 0.6612, 0.6554], ["Si", 0.4075, 0.0382, 0.8727], ["O", 0.4685, 0.9841, 0.6569], ["Si", 0.362, 0.2124, 0.6882], ["O", 0.6824, 0.6087, 0.6919], ["Si", 0.0303, 0.3326, 0.6718], ["O", 0.9017, 0.9987, 0.7789], ["O", 0.1139, 0.4565, 0.6978], ["O", 0.9434, 0.2397, 0.7997], ["O", 0.4842, 0.0036, 0.8448], ["O", 0.3095, 0.8126, 0.7094], ["O", 0.2709, 0.2769, 0.7044], ["Si", 0.6639, 0.4507, 0.6823], ["O", 0.3754, 0.2105, 0.9623], ["O", 0.9856, 0.9762, 0.6556], ["O", 0.1508, 0.6921, 0.912], ["Si", 0.6798, 0.1442, 0.9001], ["Si", 0.3269, 0.922, 0.6795], ["O", 0.9116, 0.9995, 0.8619], ["O", 0.6463, 0.0776, 0.7049], ["O", 0.3159, 0.6863, 0.9618], ["O", 0.0254, 0.7726, 0.7036], ["N", 0.9659, 0.9867, 0.9602], ["O", 0.119, 0.3218, 0.7496], ["O", 0.6967, 0.0083, 0.8125], ["O", 0.2812, 0.7767, 0.7734], ["O", 0.1177, 0.3843, 0.8475], ["O", 0.1247, 0.5067, 0.7923], ["Hf", 0.305, 0.5864, 0.8719], ["O", 0.0111, 0.8301, 0.9142], ["O", 0.4898, 0.4902, 0.6527], ["N", 0.449, 0.2171, 0.8753], ["O", 0.8427, 0.9107, 0.7184], ["O", 0.6301, 0.8702, 0.865], ["O", 0.7073, 0.3018, 0.9077], ["Si", 0.2413, 0.3448, 0.8359], ["O", 0.9928, 0.1843, 0.9156], ["O", 0.501, 0.4938, 0.9653], ["O", 0.8657, 0.6596, 0.651], ["Si", 0.5154, 0.6777, 0.7559], ["O", 0.6719, 0.3699, 0.6522], ["Hf", 0.0367, 0.5927, 0.6978], ["Si", 0.8089, 0.4545, 0.7406], ["O", 0.1625, 0.8158, 0.9641], ["O", 0.6604, 0.7041, 0.7727], ["O", 0.0024, 0.4841, 0.6539], ["O", 0.7168, 0.0605, 0.9254], ["Si", 0.1244, 0.2192, 0.7233], ["O", 0.7381, 0.5181, 0.763], ["Si", 0.8207, 0.6302, 0.8505], ["Si", 0.8989, 0.8324, 0.9384], ["Si", 0.6328, 0.1225, 0.7386], ["O", 0.3979, 0.6145, 0.7835], ["O", 0.0995, 0.0717, 0.7385], ["Si", 0.161, 0.6761, 0.9484], ["O", 0.0299, 0.5283, 0.9631], ["O", 0.3384, 0.192, 0.6523], ["O", 0.4645, 0.0322, 0.7494], ["Hf", 0.9722, 0.2011, 0.8688], ["O", 0.8676, 0.1644, 0.9659], ["N", 0.3837, 0.447, 0.8603], ["N", 0.7927, 0.8836, 0.9173], ["O", 0.5239, 0.3249, 0.6994], ["Si", 0.7725, 0.8654, 0.8784], ["N", 0.8644, 0.1977, 0.6561], ["O", 0.718, 0.4637, 0.8625], ["N", 0.6734, 0.8362, 0.6612], ["O", 0.225, 0.3227, 0.8008], ["O", 0.165, 0.4452, 0.9048], ["Si", 0.0934, 0.7823, 0.8907], ["O", 0.9949, 0.1933, 0.6999], ["Si", 0.9487, 0.9331, 0.7501], ["O", 0.8049, 0.4685, 0.7024], ["O", 0.6386, 0.8265, 0.9663], ["Si", 0.2791, 0.6543, 0.7961], ["Hf", 0.8831, 0.7992, 0.6832], ["O", 0.8055, 0.6464, 0.8156], ["Si", 0.8667, 0.052, 0.9394], ["N", 0.7608, 0.1545, 0.8669], ["Hf", 0.5012, 0.6403, 0.6807], ["Si", 0.3838, 0.8587, 0.7443], ["Si", 0.3334, 0.284, 0.8789], ["Si", 0.159, 0.3222, 0.9261], ["O", 0.5024, 0.0249, 0.9012], ["O", 0.6949, 0.2878, 0.7461], ["O", 0.4232, 0.7132, 0.904], ["Si", 0.1004, 0.3499, 0.7838], ["O", 0.987, 0.687, 0.8636], ["O", 0.1724, 0.3439, 0.9617], ["O", 0.1887, 0.1925, 0.8562], ["O", 0.1909, 0.8285, 0.656], ["O", 0.7445, 0.0916, 0.757], ["O", 0.3204, 0.0494, 0.6978], ["Hf", 0.5272, 0.8588, 0.9351], ["Si", 0.6162, 0.3593, 0.8884], ["O", 0.5564, 0.4199, 0.9154], ["O", 0.4851, 0.9791, 0.9636], ["Si", 0.5176, 0.3636, 0.9502], ["O", 0.7575, 0.7132, 0.8704], ["N", 0.9529, 0.7947, 0.7642], ["Si", 0.6392, 0.0055, 0.8454], ["O", 0.2687, 0.2708, 0.9128], ["O", 0.2387, 0.9221, 0.8773], ["O", 0.9812, 0.5249, 0.7407], ["O", 0.6539, 0.3537, 0.9644], ["O", 0.1604, 0.3371, 0.6516], ["Hf", 0.784, 0.0311, 0.6865], ["O", 0.8359, 0.6923, 0.9613], ["Si", 0.8194, 0.0823, 0.7866], ["O", 0.3052, 0.6822, 0.8328], ["O", 0.4636, 0.5918, 0.7245], ["O", 0.5182, 0.8275, 0.7461], ["Si", 0.7979, 0.6758, 0.7786]]}, "structure_after_r2scan": {"lattice_angstrom": [[9.228, 5.328, 0.0], [-9.228, 5.328, 0.0], [0.0, 0.0, 44.425]], "sites_fractional": [["Si", 0.0006, 0.5017, 0.617], ["Si", 0.1747, 0.8335, 0.6178], ["Si", 0.997, 0.9933, 0.6186], ["Si", 0.1675, 0.3309, 0.6152], ["Si", 0.3356, 0.6629, 0.6177], ["Si", 0.3337, 0.1691, 0.6166], ["Si", 0.5002, 0.4976, 0.615], ["Si", 0.667, 0.8325, 0.6191], ["Si", 0.4982, 0.9967, 0.619], ["Si", 0.6682, 0.3382, 0.6162], ["Si", 0.836, 0.6626, 0.6142], ["Si", 0.8411, 0.1731, 0.6189], ["C", 0.1701, 0.6666, 0.6035], ["C", 0.3363, 0.0022, 0.6036], ["C", 0.164, 0.1615, 0.6031], ["C", 0.3339, 0.4979, 0.602], ["C", 0.5009, 0.8329, 0.6038], ["C", 0.4999, 0.3321, 0.6018], ["C", 0.6684, 0.6673, 0.6027], ["C", 0.8338, 0.0003, 0.6043], ["C", 0.6676, 0.1664, 0.6057], ["C", 0.8349, 0.4975, 0.6009], ["C", 0.0054, 0.8327, 0.6033], ["C", 0.0025, 0.3358, 0.6024], ["Si", 0.1673, 0.6665, 0.5607], ["Si", 0.3339, 0.0003, 0.5607], ["Si", 0.1654, 0.1648, 0.5604], ["Si", 0.3331, 0.4999, 0.56], ["Si", 0.5004, 0.8335, 0.561], ["Si", 0.4998, 0.3329, 0.5598], ["Si", 0.6667, 0.6673, 0.5603], ["Si", 0.8332, 1.0, 0.5612], ["Si", 0.6666, 0.166, 0.5614], ["Si", 0.8337, 0.4991, 0.5595], ["Si", 0.0018, 0.8339, 0.5605], ["Si", 1.0, 0.3337, 0.5603], ["C", 0.1667, 0.5, 0.5461], ["C", 0.3333, 0.8333, 0.5461], ["C", 0.1667, 1.0, 0.5461], ["C", 0.3333, 0.3333, 0.5461], ["C", 0.5, 0.6667, 0.5461], ["C", 0.5, 0.1667, 0.5461], ["C", 0.6667, 0.5, 0.5461], ["C", 0.8333, 0.8333, 0.5461], ["C", 0.6667, 1.0, 0.5461], ["C", 0.8333, 0.3333, 0.5461], ["C", 0.0, 0.6667, 0.5461], ["C", 0.0, 0.1667, 0.5461], ["Si", 0.1667, 0.5, 0.5035], ["Si", 0.3333, 0.8333, 0.5035], ["Si", 0.1667, 1.0, 0.5035], ["Si", 0.3333, 0.3333, 0.5035], ["Si", 0.5, 0.6667, 0.5035], ["Si", 0.5, 0.1667, 0.5035], ["Si", 0.6667, 0.5, 0.5035], ["Si", 0.8333, 0.8333, 0.5035], ["Si", 0.6667, 1.0, 0.5035], ["Si", 0.8333, 0.3333, 0.5035], ["Si", 0.0, 0.6667, 0.5035], ["Si", 0.0, 0.1667, 0.5035], ["C", 0.1667, 0.6667, 0.4893], ["C", 0.3333, 0.0, 0.4893], ["C", 0.1667, 0.1667, 0.4893], ["C", 0.3333, 0.5, 0.4893], ["C", 0.5, 0.8333, 0.4893], ["C", 0.5, 0.3333, 0.4893], ["C", 0.6667, 0.6667, 0.4893], ["C", 0.8333, 0.0, 0.4893], ["C", 0.6667, 0.1667, 0.4893], ["C", 0.8333, 0.5, 0.4893], ["C", 0.0, 0.8333, 0.4893], ["C", 0.0, 0.3333, 0.4893], ["Si", 0.1667, 0.6667, 0.4468], ["Si", 0.3333, 0.0, 0.4468], ["Si", 0.1667, 0.1667, 0.4468], ["Si", 0.3333, 0.5, 0.4468], ["Si", 0.5, 0.8333, 0.4468], ["Si", 0.5, 0.3333, 0.4468], ["Si", 0.6667, 0.6667, 0.4468], ["Si", 0.8333, 0.0, 0.4468], ["Si", 0.6667, 0.1667, 0.4468], ["Si", 0.8333, 0.5, 0.4468], ["Si", 0.0, 0.8333, 0.4468], ["Si", 0.0, 0.3333, 0.4468], ["C", 1.0, 0.5, 0.4328], ["C", 0.1667, 0.8333, 0.4328], ["C", 0.0, 0.0, 0.4328], ["C", 0.1667, 0.3333, 0.4328], ["C", 0.3333, 0.6667, 0.4328], ["C", 0.3333, 0.1667, 0.4328], ["C", 0.5, 0.5, 0.4328], ["C", 0.6667, 0.8333, 0.4328], ["C", 0.5, 1.0, 0.4328], ["C", 0.6667, 0.3333, 0.4328], ["C", 0.8333, 0.6667, 0.4328], ["C", 0.8333, 0.1667, 0.4328], ["Si", 1.0, 0.5, 0.3902], ["Si", 0.1667, 0.8333, 0.3902], ["Si", 0.0, 0.0, 0.3902], ["Si", 0.1667, 0.3333, 0.3902], ["Si", 0.3333, 0.6667, 0.3902], ["Si", 0.3333, 0.1667, 0.3902], ["Si", 0.5, 0.5, 0.3902], ["Si", 0.6667, 0.8333, 0.3902], ["Si", 0.5, 1.0, 0.3902], ["Si", 0.6667, 0.3333, 0.3902], ["Si", 0.8333, 0.6667, 0.3902], ["Si", 0.8333, 0.1667, 0.3902], ["C", 0.1667, 0.6667, 0.376], ["C", 0.3333, 0.0, 0.376], ["C", 0.1667, 0.1667, 0.376], ["C", 0.3333, 0.5, 0.376], ["C", 0.5, 0.8333, 0.376], ["C", 0.5, 0.3333, 0.376], ["C", 0.6667, 0.6667, 0.376], ["C", 0.8333, 0.0, 0.376], ["C", 0.6667, 0.1667, 0.376], ["C", 0.8333, 0.5, 0.376], ["C", 0.0, 0.8333, 0.376], ["C", 0.0, 0.3333, 0.376], ["H", 0.1667, 0.6667, 0.3519], ["H", 0.3333, 0.0, 0.3519], ["H", 0.1667, 0.1667, 0.3519], ["H", 0.3333, 0.5, 0.3519], ["H", 0.5, 0.8333, 0.3519], ["H", 0.5, 0.3333, 0.3519], ["H", 0.6667, 0.6667, 0.3519], ["H", 0.8333, 0.0, 0.3519], ["H", 0.6667, 0.1667, 0.3519], ["H", 0.8333, 0.5, 0.3519], ["H", 0.0, 0.8333, 0.3519], ["H", 0.0, 0.3333, 0.3519], ["Si", 0.0004, 0.501, 0.0004], ["Si", 0.1646, 0.833, 0.0007], ["Si", 0.9939, 0.9978, 0.9982], ["Si", 0.1641, 0.3317, 0.9982], ["Si", 0.3293, 0.669, 0.001], ["Si", 0.3377, 0.1718, 0.9992], ["Si", 0.4996, 0.5009, 0.0013], ["Si", 0.6605, 0.831, 0.0021], ["Si", 0.4966, 0.9982, 0.9995], ["Si", 0.6658, 0.3353, 0.0007], ["Si", 0.8323, 0.6699, 0.9988], ["Si", 0.8354, 0.1637, 0.0], ["C", 0.1646, 0.667, 0.0153], ["C", 0.3316, 0.0019, 0.0132], ["C", 0.1652, 0.166, 0.0119], ["C", 0.3304, 0.5006, 0.0127], ["C", 0.4951, 0.8326, 0.0153], ["C", 0.4998, 0.3348, 0.0157], ["C", 0.6662, 0.6665, 0.0144], ["C", 0.8303, 0.9973, 0.015], ["C", 0.6669, 0.1668, 0.0126], ["C", 0.8339, 0.5026, 0.013], ["C", 0.9988, 0.8346, 0.0134], ["C", 0.0, 0.334, 0.0134], ["Si", 0.1665, 0.6667, 0.0572], ["Si", 0.333, 0.0006, 0.0563], ["Si", 0.1661, 0.1662, 0.0557], ["Si", 0.3324, 0.4999, 0.0563], ["Si", 0.4987, 0.8331, 0.0572], ["Si", 0.4998, 0.3333, 0.0573], ["Si", 0.6671, 0.6664, 0.0569], ["Si", 0.833, 0.9994, 0.0569], ["Si", 0.6666, 0.1663, 0.0561], ["Si", 0.8336, 0.5009, 0.0563], ["Si", 0.9995, 0.8338, 0.0563], ["Si", 0.0002, 0.3335, 0.0564], ["C", 0.1667, 0.5, 0.0707], ["C", 0.3333, 0.8333, 0.0707], ["C", 0.1667, 1.0, 0.0707], ["C", 0.3333, 0.3333, 0.0707], ["C", 0.5, 0.6667, 0.0707], ["C", 0.5, 0.1667, 0.0707], ["C", 0.6667, 0.5, 0.0707], ["C", 0.8333, 0.8333, 0.0707], ["C", 0.6667, 1.0, 0.0707], ["C", 0.8333, 0.3333, 0.0707], ["C", 0.0, 0.6667, 0.0707], ["C", 0.0, 0.1667, 0.0707], ["Si", 0.1667, 0.5, 0.1134], ["Si", 0.3333, 0.8333, 0.1134], ["Si", 0.1667, 1.0, 0.1134], ["Si", 0.3333, 0.3333, 0.1134], ["Si", 0.5, 0.6667, 0.1134], ["Si", 0.5, 0.1667, 0.1134], ["Si", 0.6667, 0.5, 0.1134], ["Si", 0.8333, 0.8333, 0.1134], ["Si", 0.6667, 1.0, 0.1134], ["Si", 0.8333, 0.3333, 0.1134], ["Si", 0.0, 0.6667, 0.1134], ["Si", 0.0, 0.1667, 0.1134], ["C", 0.1667, 0.6667, 0.1276], ["C", 0.3333, 0.0, 0.1276], ["C", 0.1667, 0.1667, 0.1276], ["C", 0.3333, 0.5, 0.1276], ["C", 0.5, 0.8333, 0.1276], ["C", 0.5, 0.3333, 0.1276], ["C", 0.6667, 0.6667, 0.1276], ["C", 0.8333, 0.0, 0.1276], ["C", 0.6667, 0.1667, 0.1276], ["C", 0.8333, 0.5, 0.1276], ["C", 0.0, 0.8333, 0.1276], ["C", 0.0, 0.3333, 0.1276], ["Si", 0.1667, 0.6667, 0.17], ["Si", 0.3333, 0.0, 0.17], ["Si", 0.1667, 0.1667, 0.17], ["Si", 0.3333, 0.5, 0.17], ["Si", 0.5, 0.8333, 0.17], ["Si", 0.5, 0.3333, 0.17], ["Si", 0.6667, 0.6667, 0.17], ["Si", 0.8333, 0.0, 0.17], ["Si", 0.6667, 0.1667, 0.17], ["Si", 0.8333, 0.5, 0.17], ["Si", 0.0, 0.8333, 0.17], ["Si", 0.0, 0.3333, 0.17], ["C", 1.0, 0.5, 0.1841], ["C", 0.1667, 0.8333, 0.1841], ["C", 0.0, 0.0, 0.1841], ["C", 0.1667, 0.3333, 0.1841], ["C", 0.3333, 0.6667, 0.1841], ["C", 0.3333, 0.1667, 0.1841], ["C", 0.5, 0.5, 0.1841], ["C", 0.6667, 0.8333, 0.1841], ["C", 0.5, 1.0, 0.1841], ["C", 0.6667, 0.3333, 0.1841], ["C", 0.8333, 0.6667, 0.1841], ["C", 0.8333, 0.1667, 0.1841], ["Si", 1.0, 0.5, 0.2267], ["Si", 0.1667, 0.8333, 0.2267], ["Si", 0.0, 0.0, 0.2267], ["Si", 0.1667, 0.3333, 0.2267], ["Si", 0.3333, 0.6667, 0.2267], ["Si", 0.3333, 0.1667, 0.2267], ["Si", 0.5, 0.5, 0.2267], ["Si", 0.6667, 0.8333, 0.2267], ["Si", 0.5, 1.0, 0.2267], ["Si", 0.6667, 0.3333, 0.2267], ["Si", 0.8333, 0.6667, 0.2267], ["Si", 0.8333, 0.1667, 0.2267], ["C", 0.1667, 0.6667, 0.2409], ["C", 0.3333, 0.0, 0.2409], ["C", 0.1667, 0.1667, 0.2409], ["C", 0.3333, 0.5, 0.2409], ["C", 0.5, 0.8333, 0.2409], ["C", 0.5, 0.3333, 0.2409], ["C", 0.6667, 0.6667, 0.2409], ["C", 0.8333, 0.0, 0.2409], ["C", 0.6667, 0.1667, 0.2409], ["C", 0.8333, 0.5, 0.2409], ["C", 0.0, 0.8333, 0.2409], ["C", 0.0, 0.3333, 0.2409], ["H", 0.1667, 0.6667, 0.265], ["H", 0.3333, 0.0, 0.265], ["H", 0.1667, 0.1667, 0.265], ["H", 0.3333, 0.5, 0.265], ["H", 0.5, 0.8333, 0.265], ["H", 0.5, 0.3333, 0.265], ["H", 0.6667, 0.6667, 0.265], ["H", 0.8333, 0.0, 0.265], ["H", 0.6667, 0.1667, 0.265], ["H", 0.8333, 0.5, 0.265], ["H", 0.0, 0.8333, 0.265], ["H", 0.0, 0.3333, 0.265], ["O", 0.3492, 0.6549, 0.6543], ["Si", 0.3954, 0.013, 0.873], ["O", 0.4796, 0.981, 0.6567], ["Si", 0.3635, 0.2024, 0.6889], ["O", 0.6804, 0.6156, 0.6922], ["Si", 0.0367, 0.2941, 0.6747], ["O", 0.8498, 0.9598, 0.7729], ["O", 0.109, 0.4311, 0.6969], ["O", 0.942, 0.1853, 0.8079], ["O", 0.4655, 0.9692, 0.8452], ["O", 0.3293, 0.8047, 0.7087], ["O", 0.2627, 0.2441, 0.709], ["Si", 0.6591, 0.4585, 0.6801], ["O", 0.3732, 0.2029, 0.9625], ["O", 0.9767, 0.965, 0.6558], ["O", 0.1468, 0.6784, 0.9125], ["Si", 0.6715, 0.1211, 0.8992], ["Si", 0.3374, 0.9141, 0.6794], ["O", 0.8968, 0.9642, 0.8595], ["O", 0.6535, 0.0255, 0.7128], ["O", 0.312, 0.6803, 0.962], ["O", 0.0416, 0.7555, 0.7017], ["N", 0.9662, 0.9814, 0.9593], ["O", 0.09, 0.2729, 0.7531], ["O", 0.6735, 0.9614, 0.8134], ["O", 0.2618, 0.7373, 0.7715], ["O", 0.1175, 0.367, 0.8499], ["O", 0.0993, 0.4658, 0.7936], ["Hf", 0.3078, 0.571, 0.8729], ["O", 0.0056, 0.8133, 0.9141], ["O", 0.4973, 0.4929, 0.6519], ["N", 0.4392, 0.1919, 0.8757], ["O", 0.8356, 0.8877, 0.7162], ["O", 0.616, 0.8343, 0.8651], ["O", 0.7002, 0.2786, 0.907], ["Si", 0.2411, 0.3272, 0.838], ["O", 0.9844, 0.1749, 0.9122], ["O", 0.5005, 0.4877, 0.9645], ["O", 0.8437, 0.6494, 0.6502], ["Si", 0.4948, 0.6395, 0.7563], ["O", 0.6692, 0.3645, 0.6522], ["Hf", 0.0258, 0.5624, 0.6973], ["Si", 0.7876, 0.4205, 0.738], ["O", 0.1581, 0.8085, 0.9638], ["O", 0.6273, 0.6403, 0.7735], ["O", 0.9979, 0.5071, 0.6534], ["O", 0.7101, 0.0395, 0.9245], ["Si", 0.1149, 0.1802, 0.7271], ["O", 0.7271, 0.4666, 0.7665], ["Si", 0.8099, 0.6028, 0.8512], ["Si", 0.8995, 0.8243, 0.9386], ["Si", 0.6252, 0.1014, 0.7411], ["O", 0.3652, 0.5658, 0.7812], ["O", 0.0821, 0.0301, 0.7417], ["Si", 0.1558, 0.6674, 0.9488], ["O", 0.0244, 0.5204, 0.9632], ["O", 0.3314, 0.1816, 0.6532], ["O", 0.4587, 0.0045, 0.7525], ["Hf", 0.9532, 0.166, 0.8608], ["O", 0.8623, 0.1551, 0.9644], ["N", 0.3817, 0.4254, 0.862], ["N", 0.7956, 0.8716, 0.9166], ["O", 0.5172, 0.3375, 0.6974], ["Si", 0.7626, 0.8375, 0.8788], ["N", 0.8701, 0.1901, 0.6575], ["O", 0.7061, 0.4348, 0.8619], ["N", 0.6632, 0.8286, 0.6587], ["O", 0.222, 0.2989, 0.803], ["O", 0.1794, 0.4464, 0.9071], ["Si", 0.0838, 0.7612, 0.891], ["O", 0.9984, 0.1622, 0.7009], ["Si", 0.9202, 0.8948, 0.7492], ["O", 0.7981, 0.4771, 0.7018], ["O", 0.6364, 0.818, 0.9659], ["Si", 0.2572, 0.6162, 0.7952], ["Hf", 0.896, 0.7858, 0.6837], ["O", 0.7978, 0.6207, 0.8163], ["Si", 0.866, 0.044, 0.9378], ["N", 0.7432, 0.1215, 0.8654], ["Hf", 0.4969, 0.6385, 0.6798], ["Si", 0.3823, 0.8331, 0.7454], ["Si", 0.3239, 0.2593, 0.8803], ["Si", 0.1496, 0.3063, 0.9252], ["O", 0.4933, 0.0027, 0.9012], ["O", 0.6593, 0.258, 0.7323], ["O", 0.421, 0.7065, 0.9043], ["Si", 0.0887, 0.3127, 0.7874], ["O", 0.9758, 0.6595, 0.8647], ["O", 0.1624, 0.327, 0.9611], ["O", 0.1816, 0.1695, 0.8567], ["O", 0.2028, 0.8378, 0.6551], ["O", 0.742, 0.1361, 0.768], ["O", 0.342, 0.046, 0.6985], ["Hf", 0.5163, 0.8466, 0.9365], ["Si", 0.606, 0.3343, 0.8884], ["O", 0.5475, 0.3983, 0.9149], ["O", 0.4838, 0.9777, 0.9634], ["Si", 0.5145, 0.3544, 0.9504], ["O", 0.7453, 0.6831, 0.8716], ["N", 0.9167, 0.7507, 0.7612], ["Si", 0.6178, 0.967, 0.8462], ["O", 0.2557, 0.2468, 0.9135], ["O", 0.226, 0.9, 0.8766], ["O", 0.9552, 0.4693, 0.7389], ["O", 0.6535, 0.3489, 0.9641], ["O", 0.1655, 0.3227, 0.6518], ["Hf", 0.7826, 0.0072, 0.6848], ["O", 0.8359, 0.6851, 0.9615], ["Si", 0.797, 0.0545, 0.7892], ["O", 0.2948, 0.6505, 0.8315], ["O", 0.446, 0.5755, 0.7229], ["O", 0.5154, 0.8021, 0.752], ["Si", 0.7743, 0.6285, 0.7788]]}, "definitions": "The barrier for holes is the channel's valence edge less the insulator's, and that for electrons is the insulator's conduction edge less the channel's. By our own rule, the glass's valence edge passes over one filled level for every 20 anions, which in oxides usually puts it 0.2 to 0.7 eV under the highest, and with nitrogen can put it further. Its conduction edge passes over up to as many empty levels that are spread over fewer than ten atoms.", "run_times": ["r²SCAN and HSE06 on the channel's crystal (8 atoms): 8 s on 16 vCPUs (Intel Xeon).", "melt, quench and vibrations of the glass with PET-MAD, 6 runs (116 atoms): 3,209 to 3,481 s each on 4 vCPUs (AMD EPYC).", "r²SCAN relaxation of the glass in the DFT code, 6 runs (116 atoms): 228 to 942 s each on 16 vCPUs (AMD EPYC, Intel Xeon).", "levels of the glass in the DFT code, once with HSE06 and twice with dielectric-dependent PBE0, 6 runs (116 atoms): 462 to 1,252 s each on 16 vCPUs (AMD EPYC, Intel Xeon).", "melt and quench of the insulator on the channel with PET-MAD, 10 runs (281 atoms): 629 to 1,725 s each on 16 vCPUs (AMD EPYC, Intel Xeon).", "r²SCAN relaxation of the stack in the DFT code, 10 runs (377 atoms): 152 to 531 s each on 16 vCPUs (AMD EPYC, Intel Xeon)."]}